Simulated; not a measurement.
{"formula": "LaNi2Al9", "space_group": "P6/mmm", "property": "optical response and colour of a metal", "method": {"name": "r²SCAN", "program": "dft", "known_error": "In our tests on 21 metals, its reflectance near 633 nm missed the measured one by 4 percentage points in the median, but by 19 to 28 in copper, TiN and AuAl₂, and in an earlier test by 38 in VN."}, "notes": ["The spectrum is that of independent particles, without local fields or spin–orbit coupling. The free electrons' damping isn't calculated, but taken as 0.1 eV. The transitions between bands are smeared by 0.1 eV, and their lifetimes, which would smooth peaks and dips, are left out.", "A reflectance is a flat surface's at normal incidence, and the colour is that of its mirror reflection in daylight. They and ε are means over polarisations. The film is free-standing and has that mean ε, and the sunlight is AM1.5G. The sphere is far smaller than the wavelength, and a value for a range is a mean over photon energy.", "r²SCAN misplaces the f levels of La, so the transitions from or to them are unreliable.", "The lowest plasmon is taken as the first energy at which ε₁ rises through zero with an ε₂ under 2, or under 5 if that zero is sharp. The strongest peak of energy loss can lie far higher. Over 8 eV ε₁ often grazes zero, so the plasmon can be many eV wide, and another zero could have counted. Its energy hasn't been tested against measurement."], "values": {"unscreened_plasma_energy_of_free_electrons_eV": 4.6, "least_unscreened_plasma_energy_over_polarisations_eV": 4.54, "polarisation_of_plasmon_and_onset": "none, as they are those of the mean ε", "lowest_plasmon_eV": 14.8, "interband_onset_eV": null, "reflectance_percent": {"450 nm": 62, "550 nm": 66, "633 nm": 64, "650 nm": 64}, "permittivity_at_633_nm": {"ε1": -6.8, "ε2": 31}, "interband_ε2": {"0.5 eV": 91, "0.75 eV": 53, "1 eV": 33, "1.25 eV": 34, "1.5 eV": 39, "2 eV": 30, "3 eV": 16, "5 eV": 6.1}, "plasmonic_quality_−ε1/ε2_at_633_nm": 0.22, "colour_CIELAB": {"L*": 85, "a*": -2, "b*": 2, "C*": 3}, "sunlight_absorbed_by_an_opaque_piece_percent": 34, "daylight_through_a_10_nm_film_percent": 15, "width_of_hyperbolic_range_eV": 0.0, "absorption_of_a_small_sphere_in_water_um2_per_um3": {"400 to 700 nm": 12, "700 to 1350 nm": 3.9}, "mean_interband_ε2_from_800_to_2500_nm": 45}, "structure": {"cell": {"a": 7.845, "c": 3.868}, "sites": [["La", "1a", 0, 0, 0], ["Ni", "2c", "1/3", "2/3", 0], ["Al", "3f", 0.5, 0, 0], ["Al", "6m", 0.2118, 0.4236, 0.5]], "relaxed_in": "r²SCAN", "starting_structure": "a calculated one from the Alexandria database"}, "ground_state": {"method": "r²SCAN", "program": "dft", "energy_above_hull_meV_per_atom": 38, "magnetic_order": "none"}, "notes_on_the_results": {"notes": ["The free electrons' plasma energy is 4.60 eV (4.6 across c and 4.5 along c). The mean ε₁ first rises through zero at 1.30 eV, but with an ε₂ of 36 that is too damped to count as a plasmon. The lowest zero that is sharp, or has little loss, is the plasmon at 14.80 eV.", "The mean ε₂ of the transitions between bands is already over 1 at 0.3 eV, the lowest energy that is looked at, so no onset is given. A clear window, in which it stays under 1 just above the plasmon, is looked for only where the plasmon lies under 5 eV.", "At 633 nm, depending on the polarisation, it reflects 66% across c and 61% along c, a contrast of 4 points by the unrounded values.", "The absorption of a small sphere of it in water has no strong, clear peak between 0.5 and 5 eV, but rises to 68 μm² per μm³ by 5 eV. The sphere's plasmon needs ε₁ near −3.5 and a small ε₂.", "From 1.47 eV to 1.56 eV, ε₁ is negative for one polarisation and positive for another. But to count as hyperbolic it has to be larger in size than ε₂ in both, and no such range is 0.05 eV wide. Within that stretch it comes nearest at 1.52 eV, where ε is −1.6 + 43i across c and 1.7 + 34i along c.", "The remaining notes are on the crystal's structure and ground state.", "Another structure of this formula, one from Alexandria in space group I4_1/amd, lies 8 meV per atom below the crystal."]}, "run_times": {"this_property": ["r²SCAN single point with independent-particle optics (12 atoms, 396 k-points, 125 bands, k·p interpolation between the k-points): 71 s on 4 vCPUs (AMD EPYC)."]}}